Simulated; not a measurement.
{"formula": "FeRh5Al4", "space_group": "P4/mmm", "property": "Bader charges", "method": {"name": "r²SCAN, with Bader's analysis of the density", "program": "our DFT code", "known_error": "In our tests on over 100 crystals, our DFT code's and VASP's mean charges of an element differed by 0.01 e in the median, and by about 0.3 e at most, in perchlorates, where our DFT code's match a calculation with all the electrons."}, "notes": ["Sites are numbered by element in the order of the structure's list, and are given only where an element's atoms differ by 0.05 e or more.", "A Bader charge is not an oxidation state: in a salt it's usually smaller, and in an alloy it also counts how the atoms share the space.", "Our own script averages the atoms' charges, and gives any maximum of the density on a bond between two like atoms of a non-metal or metalloid to those atoms.", "Electrons between the atoms, as in an electride, count as an atom's unless the density has a maximum there.", "The remaining notes are on the crystal's structure and ground state.", "r²SCAN puts the magnetic metals Cr, Fe and Co too low in energy beside many of their compounds, so one that has been made can seem unstable, most of all where that element is among its competing phases.", "r²SCAN can give a metal moments that are too large, or that the real one lacks, and can choose the wrong order."], "values": {"mean_charges_e": {"Fe": 0.7, "Rh": -1.81, "Al": 2.08}, "charges_of_unlike_sites_e": {"Rh1": -2.07, "Rh2": -1.43, "Rh3": -2.06}, "mean_basin_volumes_Å3": {"Fe": 10.2, "Rh": 20.4, "Al": 5.0}}, "structure": {"cell": {"a": 2.976, "c": 14.947}, "sites": [["Fe", "1a", 0, 0, 0], ["Rh", "1d", 0.5, 0.5, 0.5], ["Rh", "2h", 0.5, 0.5, 0.102], ["Rh", "2h", 0.5, 0.5, 0.3013], ["Al", "2g", 0, 0, 0.1997], ["Al", "2g", 0, 0, 0.4]], "relaxed_in": "r²SCAN", "starting_structure": "a calculated one from the Alexandria database"}, "ground_state": {"method": "r²SCAN", "program": "our DFT code", "energy_above_hull_meV_per_atom": 10, "magnetic_order": "ferromagnetic"}, "run_times": {"this_property": ["Our DFT code, r²SCAN single point with Bader charges (10 atoms, 676 k-points, spin-polarised): 56 s on 4 vCPUs (AMD EPYC)."]}}